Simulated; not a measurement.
{"formula": "KFeSeS", "space_group": "C2", "property": "electric field gradients and quadrupole couplings", "method": {"name": "r²SCAN+rVV10", "program": "dft", "known_error": "In our tests on 74 crystals, none a known magnet or with a U, 83 quadrupole couplings lay typically 10% from the measured ones, but small ones can be far off, and in four salts with nearly degenerate d orbitals Fe's Mössbauer splittings were mostly 1.6 to 3 times too large."}, "notes": ["The gradients are for atoms at rest. Vzz is the tensor's principal value of largest size. A coupling is the size of eQVzz/h, for the isotope's tabulated quadrupole moment Q (Stone, IAEA, INDC(NDS)-0833, 2021). A site's number counts its element's sites in the structure's order.", "The gradients are those of the magnetic state, whose order, uneven filling of the orbitals or slight distortion can give a site a gradient or an asymmetry that the structure's symmetry forbids. Where it makes a site's atoms differ, the largest is given. An NQR line leaves out the hyperfine field of that order, which would split it.", "The remaining notes are on the crystal's structure and ground state.", "Without a U, the gap in r²SCAN+rVV10 of a compound with moments on an open d shell can be several times too narrow.", "r²SCAN+rVV10 can choose the wrong magnetic order, or give one to a crystal that really has none."], "caution": "Some of these results are doubtful; see the notes after them.", "structure": {"cell": {"a": 7.137, "b": 11.382, "c": 5.515, "beta": 113.65}, "sites": [["K", "2a", 0, 0, 0], ["K", "2b", 0, 0.28, 0.5], ["Fe", "2a", 0, 0.6421, 0], ["Fe", "2b", 0, 0.6496, 0.5], ["Se", "4c", 0.2063, 0.5268, 0.3624], ["S", "4c", 0.1923, 0.7521, 0.8565]], "relaxed_in": "r²SCAN+rVV10", "starting_structure": "a calculated one from the Materials Project"}, "values": {"sites": {"K1": {"Vzz_1e21_V_per_m2": -0.66, "asymmetry": 0.86, "Vzz_axis": "at 41° to its shortest bond (to Se)", "isotope": "39K", "quadrupole_coupling_size_MHz": 0.959, "highest_NQR_line_MHz": 0.536}, "K2": {"Vzz_1e21_V_per_m2": 0.75, "asymmetry": 0.65, "Vzz_axis": "at 35° to its shortest bond (to S)", "isotope": "39K", "quadrupole_coupling_size_MHz": 1.1, "highest_NQR_line_MHz": 0.587}, "Fe1": {"Vzz_1e21_V_per_m2": -2.43, "asymmetry": 0.09}, "Fe2": {"Vzz_1e21_V_per_m2": -2.63, "asymmetry": 0.13}, "Se": {"Vzz_1e21_V_per_m2": -11.5, "asymmetry": 0.53}, "S": {"Vzz_1e21_V_per_m2": -4.62, "asymmetry": 0.23, "isotope": "33S", "quadrupole_coupling_size_MHz": 7.75, "highest_NQR_line_MHz": 3.91}}}, "ground_state": {"method": "r²SCAN+rVV10", "program": "dft", "energy_above_hull_meV_per_atom": 3, "magnetic_order": "ferrimagnetic"}, "notes_on_the_results": {"notes": ["Where the asymmetry is near 1, Vzz's sign and axis say little.", "The remaining notes are on the crystal's structure and ground state.", "Its opposed Fe moments are equal, as in an antiferromagnet, and it counts as ferrimagnetic only because no symmetry relates their sites."]}, "run_times": {"this_property": ["r²SCAN+rVV10 single point with electric field gradients (8 atoms, 192 k-points, spin-polarised): 43 s on 16 vCPUs (AMD EPYC)."]}}